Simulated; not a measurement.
{"formula": "Sc2AlB2", "space_group": "Cmmm", "property": "optical response and colour of a metal", "method": {"name": "r²SCAN", "program": "dft", "known_error": "In our tests on 21 metals, its reflectance near 633 nm missed the measured one by 4 percentage points in the median, but by 19 to 28 in copper, TiN and AuAl₂, and in an earlier test by 38 in VN."}, "notes": ["The spectrum is that of independent particles, without local fields or spin–orbit coupling. The free electrons' damping isn't calculated, but taken as 0.1 eV. The transitions between bands are smeared by 0.1 eV, and their lifetimes, which would smooth peaks and dips, are left out.", "A reflectance is a flat surface's at normal incidence, and the colour is that of its mirror reflection in daylight. They and ε are means over polarisations. The film is free-standing and has that mean ε, and the sunlight is AM1.5G. The sphere is far smaller than the wavelength, and a value for a range is a mean over photon energy.", "The lowest plasmon is taken as the first energy at which ε₁ rises through zero with an ε₂ under 2, or under 5 if that zero is sharp. The strongest peak of energy loss can lie far higher. Over 8 eV ε₁ often grazes zero, so the plasmon can be many eV wide, and another zero could have counted. Its energy hasn't been tested against measurement."], "values": {"unscreened_plasma_energy_of_free_electrons_eV": 3.88, "least_unscreened_plasma_energy_over_polarisations_eV": 3.25, "polarisation_of_plasmon_and_onset": "along a", "lowest_plasmon_eV": 17.71, "interband_onset_eV": null, "reflectance_percent": {"450 nm": 46, "550 nm": 45, "633 nm": 44, "650 nm": 44}, "permittivity_at_633_nm": {"ε1": 5.6, "ε2": 15}, "interband_ε2": {"0.5 eV": 26, "0.75 eV": 28, "1 eV": 22, "1.25 eV": 16, "1.5 eV": 15, "2 eV": 15, "3 eV": 14, "5 eV": 9.3}, "colour_CIELAB": {"L*": 73, "a*": -1, "b*": -1, "C*": 2}, "sunlight_absorbed_by_an_opaque_piece_percent": 50, "daylight_through_a_10_nm_film_percent": 28, "width_of_hyperbolic_range_eV": 0.0, "absorption_of_a_small_sphere_in_water_um2_per_um3": {"400 to 700 nm": 14, "700 to 1350 nm": 7.6}, "mean_interband_ε2_from_800_to_2500_nm": 21}, "structure": {"cell": {"a": 3.178, "b": 11.742, "c": 3.612}, "sites": [["Sc", "4i", 0, 0.1399, 0], ["Al", "2c", 0.5, 0, 0.5], ["B", "4j", 0, 0.2851, 0.5]], "relaxed_in": "r²SCAN", "starting_structure": "a calculated one from the Open Quantum Materials Database"}, "ground_state": {"method": "r²SCAN", "program": "dft", "energy_above_hull_meV_per_atom": 42, "magnetic_order": "none"}, "notes_on_the_results": {"notes": ["The free electrons' plasma energy is 3.88 eV (4.9 along a, 3.2 along b and 3.3 along c). The plasmon is given for light polarised along a, where the crystal conducts best. That polarisation's ε₁ first rises through zero at 1.46 eV, but with an ε₂ of 8.1 that is too damped to count as a plasmon. The lowest zero that is sharp, or has little loss, is the plasmon at 17.71 eV.", "Up to 8 eV, the mean ε₂ of the transitions between bands has a local peak of 28 at 0.7 eV. For light polarised along a, the ε₂ of the transitions between bands is already over 1 at 0.3 eV, the lowest energy that is looked at, so no onset is given. A clear window, in which it stays under 1 just above the plasmon, is looked for only where the plasmon lies under 5 eV.", "At 633 nm, by axis, ε is 7.8 + 10i along a, 3.8 + 17i along b and 5.3 + 17i along c. Depending on the polarisation, it reflects 37% along a, 48% along b and 47% along c, a contrast of 11 points.", "The absorption of a small sphere of it in water has no strong, clear peak between 0.5 and 5 eV, but rises to 50 μm² per μm³ by 5 eV. The sphere's plasmon needs ε₁ near −3.5 and a small ε₂.", "From 4.98 eV to 6.19 eV, ε₁ is negative for one polarisation and positive for another, and that is the widest of several such stretches. But to count as hyperbolic it has to be larger in size than ε₂ in both, and no such range is 0.05 eV wide. Within that stretch it comes nearest at 5.54 eV, where ε is 1.5 + 6.9i along a, −0.13 + 7.6i along b and −1.8 + 8.6i along c."]}, "run_times": {"this_property": ["r²SCAN single point with independent-particle optics (5 atoms, 900 k-points, 450-point k-mesh for the optics, 48 bands, k·p interpolation between the k-points): 35 s on 4 vCPUs (AMD EPYC)."]}}